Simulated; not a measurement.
{"formula": "Rb2HgNpBr6", "space_group": "R-3", "property": "magnetic ground state among collinear orders", "method": {"name": "r²SCAN+rVV10", "program": "dft", "known_error": "On compounds of Ce, Yb and the actinides in our tests, it told rightly whether a magnet has a net moment or is an antiferromagnet in 29 of 41, and gave moments to 30 of 43 that have no magnetic order."}, "notes": ["The moments are spins alone, and a site's is that within a sphere whose radius is about 0.4 of its atom's shortest bond.", "The values with spin–orbit coupling rest on a further run, with no atom moved and the spins started along c. All the others leave it out. A small change in an actinide's spin doesn't show that the coupling matters little.", "A partly filled 5f shell has several states in r²SCAN, and a calculation can end in one that is up to 0.1 eV per atom above the lowest, with another gap and another ranking of the magnetic orders.", "The moments on neptunium are the spins alone, without the orbital moment, which opposes the spin and is usually as large or larger. The real moments on neptunium, and their order, may be quite different, or they may vanish.", "r²SCAN puts the filled 5f levels of neptunium too high and the empty ones too low, so the real gap may be much wider than r²SCAN's, as it was by 1.5 to 2 eV in our tests of three dioxides."], "caution": "Some of these results are doubtful; see the notes after them.", "structure": {"cell": {"a": 8.799, "c": 16.79}, "sites": [["Rb", "6c", 0, 0, 0.2291], ["Hg", "3a", 0, 0, 0], ["Np", "3b", 0, 0, 0.5], ["Br", "18f", 0.0267, 0.2713, 0.5932]], "relaxed_in": "r²SCAN+rVV10", "starting_structure": "a calculated one from the Alexandria database"}, "values": {"magnetic_order": "antiferromagnetic", "kind_of_order_is_decided_in_this_method": true, "net_moment_μB_per_formula_unit": 0.0, "site_moments_μB": {"Np": [3.01, -3.01]}, "with_spin_orbit": {"sizes_of_spin_moments_μB": {"Np": 2.85}}, "without_it_on_the_same_k_points": {"sizes_of_spin_moments_μB": {"Np": 3.01}}}, "ground_state": {"method": "r²SCAN+rVV10", "program": "dft", "energy_above_hull_meV_per_atom": 113}, "notes_on_the_results": {"notes": ["By their coarse meshes of k-points, the list's energies can be several meV off.", "The crystal's relaxation moved far from the starting structure.", "The crystal's relaxation began in space group R3 with 10 atoms in the primitive cell, and ended within 0.03 Å of the higher symmetry of space group R-3.", "Spins are opposed in 1/3 of the Np–Np pairs at 7.56 Å and in 2/3 at 8.80 Å. The spins form alternating (101) layers, 6.9 Å apart. With its spins parallel, the net moment is 3.00 μB per formula unit, which counts the spin outside the spheres too.", "This is the lowest state found from nine collinear starts. The list's distances and energies, per Np, are from rougher runs with fewer k-points, on the structure relaxed from parallel spins. With the two compared states relaxed and with the full k-points, this state lies 1.0 meV per Np below parallel spins. The list leaves out the state without moments, which lies at +2458. In the list, the state at +473 is a metal."]}}